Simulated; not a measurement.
{"series": "Interstitial Li at the dislocations of ZnTe", "what_changes": "the dislocation", "about": "These values are gathered from the members' own records, and the series may have further members that aren't given here. A pair of members is compared in the methods that have both. The methods disagree on it if two put it in opposite orders, each by more than any stated margin, and it's otherwise too close to tell if one is within that margin. Signs are counted likewise. A percentage is null where the mean size is within the margin. Agreement between methods doesn't show that they're right.", "quantities": [{"quantity": "the binding energy at the best place found, with the Fermi level at mid-gap unless a note says otherwise, in eV (positive for attraction)", "methods_and_checks": ["Plane-wave PAW DFT, on periodic arrays of dislocations 1 to 4 nm apart. r²SCAN relaxed the structures, and the other methods are single points. This kind of calculation missed its small check against measurements. In Si, r²SCAN binds neutral O 44% and neutral B 90% more strongly than measured, and neutral Au 53% more weakly, though measurements average over sites. A weaker check of sites, mostly against images of nitride alloys, passed with 9 of 10: in eight cases in GaN, AlN and diamond (four from one experiment) r²SCAN puts the solute on the observed side of the core, as its size alone would, and in GaN it picks the dislocation that gathers more Al, but not the one that gathers more Mg. Binding energies in other hosts, and the charge levels, are unchecked."], "members": [{"member": "30° Shockley partial (Te core)", "note": "Its charge is +1 at the core and +1 in the perfect crystal. Its record lists doubts."}, {"member": "30° Shockley partial (Zn core)", "note": "Its charge is −1 at the core and +1 in the perfect crystal. Its record lists doubts.", "r²SCAN": 0.14, "HSE06": -0.11, "dielectric-dependent r²SCAN hybrid": 0.07}, {"member": "perfect screw dislocation (glide set)", "note": "Its charge is +1 at the core and +1 in the perfect crystal. Its record lists doubts.", "r²SCAN": 0.46, "HSE06": 0.44, "dielectric-dependent r²SCAN hybrid": 0.49}]}]}